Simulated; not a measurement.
{"formula": "ZrTiNi", "space_group": "P4/nmm", "property": "plasma frequency and Fermi velocity", "method": {"name": "r²SCAN", "program": "The DFT code and BoltzTraP2 26.3.1", "known_error": "In our tests on 28 metals, its plasma frequencies missed the measured ones by 13% in the median and were mostly too high, most of all in the magnets Fe and FeSn, at 1.7 and 2.6 times the measured."}, "notes": ["BoltzTraP2 interpolated the bands from 468 irreducible k-points. The sums over the Fermi surface are at 300 K, without spin–orbit coupling. The plasma frequency is Drude's, unscreened. All electrons are taken to have one mean free path λ, which isn't calculated. Correlations that make electrons heavier are left out."], "caution": "The crystal's structure or ground state is in some doubt; see the notes after the results.", "structure": {"origin_choice": 2, "cell": {"a": 4.144, "c": 6.029}, "sites": [["Zr", "2c", 0.25, 0.25, 0.3774], ["Ti", "2a", 0.75, 0.25, 0], ["Ni", "2c", 0.25, 0.25, 0.7853]], "relaxed_in": "r²SCAN", "starting_structure": "a calculated one from the Alexandria database"}, "values": {"plasma_frequency_eV": 2.76, "rms_fermi_velocity_1e5_m_per_s": 3.24, "resistivity_times_mean_free_path_1e-16_ohm_m2": 23.7, "lowest_plasma_frequency_eV": 2.56, "highest_plasma_frequency_eV": 3.11, "resistivity_times_mean_free_path_along_best_axis_1e-16_ohm_m2": 20.1, "resistivity_times_mean_free_path_along_worst_axis_1e-16_ohm_m2": 26.1}, "ground_state": {"method": "r²SCAN", "program": "dft", "energy_above_hull_meV_per_atom": 16, "magnetic_order": "none"}, "notes_on_the_results": {"notes": ["The plasma frequency is 2.56 eV in the ab plane and 3.11 along c, with a root mean square of 2.76. On their own k-mesh, these sums have 0.48 states per eV and atom at the Fermi level.", "The resistivity times λ is 26.1 × 10⁻¹⁶ Ω m² in the ab plane and 20.1 along c, with a harmonic mean of 23.7.", "The remaining notes are on the crystal's structure and ground state.", "The crystal lies 16 meV per atom above another structure of this formula, one built by analogy with a form of ZrNiSi, in space group Pnma."]}, "run_times": {"this_property": ["r²SCAN single point with band energies, 4 runs (6 atoms, 490 k-points): from 12 s (bands at 84 k-points) to 22 s (bands at 320 k-points) on 4 vCPUs, summing to 66 s.", "r²SCAN single point with band energies (6 atoms, 490 k-points, bands at 468 k-points): 5 s on 16 vCPUs (AMD EPYC).", "BoltzTraP2, band interpolation and Boltzmann transport, 3 runs (6 atoms, 8 bands): from 4 s (84 irreducible k-points) to 7 s (468 irreducible k-points) on 4 vCPUs (Intel Xeon), summing to 15 s.", "Together these used 6.7 vCPU-minutes."]}}